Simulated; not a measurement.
{"formula": "ScSb3Te6", "space_group": "R-3m", "property": "point defect", "of": {"defect": "Sn on Sb's site"}, "method": {"name": "HSE06 supercell at one k-point, with the atoms relaxed from where r²SCAN+rVV10 left them after a search in PBEsol, and corrected for its size, with r²SCAN+rVV10's changes of energy in a larger supercell of 120 atoms", "program": "VASP 6.6.1, with our DFT code for the band gap and the permittivities, and pydefect 0.10.1 for the correction", "known_error": "Twenty donors' levels were 0.13 eV from measured ones on average, but the eight deeper than 0.1 eV were 0.3 off and the worst 1.2; those tests had no larger supercell and no relaxation in the hybrid."}, "notes": ["Charges from +1 to −1 were calculated, in a supercell of 60 atoms whose images lie 11.5 Å apart. There, at one mean-value k-point, away from Γ, VASP relaxed 17 defect structures with PBEsol, and then, with r²SCAN+rVV10, the best at each charge that the defect held. A relaxation stops, often at its first step in the second functional, once it is predicted to gain under 4 meV more in the first or 8 meV in the second, and that gain is counted. One that runs out of steps may have up to 50 meV left. The size correction (after Kumagai and Oba) uses a static permittivity of 17 to 76 by axis.", "Only the nearest neighbours are listed, so longer bonds may be left out.", "The remaining notes are on the crystal's structure and ground state.", "Without spin–orbit coupling, a narrow gap in r²SCAN+rVV10 of a compound of Sb, Te, Hg or Tl can be too wide as well as too narrow."], "caution": "Some of these results are doubtful; see the notes after them.", "structure": {"cell": {"a": 8.486, "c": 31.159}, "sites": [["Sc", "6c", 0, 0, 0.3897], ["Sb", "18h", 0.166, 0.834, 0.9348], ["Te", "3a", 0, 0, 0], ["Te", "6c", 0, 0, 0.2133], ["Te", "9e", 0.5, 0, 0], ["Te", "18h", 0.1575, 0.8425, 0.5524]], "relaxed_in": "r²SCAN+rVV10", "starting_structure": "an ordered model of a disordered alloy, made by putting other elements into a structure from the Materials Project or the Crystallography Open Database and relaxing it with the learned potential PET-OMat"}, "values": {"host_band_gap_eV": 1.02, "stable_charges": [0, -1], "further_charges_may_be_stable": true, "transition_levels": [{"charges": "0/-1", "above_valence_band_eV": null, "below_conduction_band_eV": null}]}, "ground_state": {"method": "r²SCAN+rVV10", "program": "our DFT code", "energy_above_hull_meV_per_atom": 8, "magnetic_order": "none"}, "notes_on_the_results": {"notes": ["VASP then relaxed the perfect cell and three of the defect's structures in HSE06, on the same lattice but without dispersion forces. The perfect cell's atoms moved by up to 0.07 Å, which gained 0.12 eV, and the defect's structures were given the same moves beforehand. The valence-band top is the perfect cell's highest level, moved by r²SCAN's step from its k-point to the true top. The gap of 1.02 eV is HSE06's by our DFT code on r²SCAN's structure, plus the 0.04 eV by which relaxing widened it at the cell's k-point. These values leave out spin–orbit coupling, which narrows the ground state's gap by 0.08 eV.", "A carrier is widely spread in the hybrid. In so small a cell its exchange with itself and the size correction then make its level too deep, so that isn't settled. In our tests such acceptors came out 0.15 to 0.35 eV deeper than measured.", "With r²SCAN+rVV10, VASP also relaxed the states that are stable or nearly so in a larger supercell, of 120 atoms whose images lie 16.6 Å apart, and corrected them likewise. That changed their energies by −0.03 eV at 0 and +0.03 eV at −1. HSE06 wasn't run in that cell, and its energies at those charges are given the same changes.", "As the Fermi level rises through the gap, the defect's charge goes from 0 to −1. (0/−1) isn't settled, and came out 0.25 eV above the valence-band top and 0.77 eV below the conduction-band bottom. No positive state was found to be stable in the gap.", "Counting from the valence-band top, the study from r²SCAN+rVV10's energies, in HSE06's gap of 0.98 eV on r²SCAN's structure, has (0/−1) at 0.16 eV.", "At a charge of −1, it has 6 Te at 3.04 to 3.22 Å, where Sb had 6 Te at 2.92 to 3.17 Å. At a charge of 0, with one unpaired electron and 42% of the atoms' spin on one Sn and two Te, it has 6 Te at 2.95 to 3.20 Å, where Sb had 6 Te at 2.92 to 3.17 Å.", "The defect's own relaxation in HSE06 gained 0.01 eV at 0 and 0.01 eV at −1. At a charge of 0 a carrier has a wide orbital, which in so small a cell gains up to 0.07 eV too much by exchange with itself, so it may be bound that much less.", "The following capture's numbers are only for information, and aren't settled, since its level isn't. At a charge of 0 the defect can capture an electron from the conduction-band bottom, which frees 0.77 eV. The atoms then move, by 2.4 amu^½ Å in mass-weighted distance, and give 0.14 eV to phonons, so the emission peaks at 0.63 eV. Of that relaxation, 0.05 eV is the correction for the cell's size, mostly for the ions' polarisation beyond it. The motion and its forces are only those within the cell. By the forces that set off that motion, the phonons' mean energy is 16 meV, and so the Huang–Rhys factor is 8.7. That makes the band 0.11 eV wide at half its height in the cold, and 0.20 eV at 300 K. The two states' parabolas cross 0.74 eV up, which is the classical barrier to capture without light. Any error in HSE06's gap passes into these energies.", "These further numbers aren't settled. A state at a charge of +1 isn't counted, since a carrier is held only weakly or loosely, and a distortion that wasn't calculated might trap it. If it is counted, then by HSE06's own states, at +1, 0 and −1, (+1/0) lies 0.14 eV above the valence-band top. The energy of so spread a hole depends on the cell. At its one k-point, the perfect crystal's highest filled level lies 0.16 eV below the valence-band top, and the hole gains up to 0.07 eV by exchange with itself."]}, "run_times": {"this_property": ["Our DFT code, r²SCAN single point (20 atoms, 16 k-points): 10 s on 4 vCPUs (AMD EPYC).", "Our DFT code, r²SCAN single point (20 atoms, 108 k-points): 12 s on 16 vCPUs (AMD EPYC).", "Our DFT code, r²SCAN single point with band energies, 2 runs (20 atoms, 49 k-points): 12 s (bands at 19 k-points) and 15 s (bands at 39 k-points) on 16 vCPUs (AMD EPYC).", "Our DFT code, r²SCAN single point with band energies (20 atoms, 36 k-points, bands at 4 k-points): 14 s on 4 vCPUs (AMD EPYC).", "Our DFT code, HSE06 single point with band energies (20 atoms, 25 k-points, bands at 4 k-points): 2.4 min on 32 vCPUs (AMD EPYC).", "Our DFT code, r²SCAN DFPT Γ-point phonons, permittivity and Born charges with their ground state (20 atoms, 49 k-points, 196-point k-mesh for the density and further k-points of its own for the field's response): 9.3 min on 16 vCPUs (AMD EPYC).", "pydefect, finite-size charge corrections, 22 runs: 2 to 3 s each on 4 vCPUs (AMD EPYC), summing to 55 s.", "Its runs, timed or not, include those on the perfect crystal, and the semilocal search for the defect's structures."]}}